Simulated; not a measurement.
{"series": "Capture at the levels of Cl_C–Si_C in 4H-SiC", "what_changes": "the charge", "about": "These values are gathered from the members' own records, and the series may have further members that aren't given here. A pair of members is compared in the methods that have both. The methods disagree on it if two put it in opposite orders, each by more than any stated margin, and it's otherwise too close to tell if one is within that margin. Signs are counted likewise. A percentage is null where the mean size is within the margin. Agreement between methods doesn't show that they're right.", "quantities": [{"quantity": "the level above the valence band, in eV", "methods_and_checks": ["DFT, in supercells of 120 to 224 sites, with the screened hybrid HSE06, r²SCAN with 1/ε∞ of exact exchange (DD-r²SCAN), the middle-range hybrid HISS and plain r²SCAN. Each has its own band edges and its own curves, along the line between the two charges' minima. A small v is a vacancy. HSE06's levels passed their lab check, missing 55 measured ones, mostly in Si, Ge and GaN, by 0.13 eV on average (10% of the gap), while HISS's and r²SCAN's failed it. HSE06's differences within a host missed by 0.14 eV, nearly their own mean size, its only three in oxides were about 0.4 eV too shallow, and no gate oxide or silicon nitride was checked."], "members": [{"member": "(+3/+2)", "note": "It lies on the quasi-cubic site of C and the quasi-cubic site of C. Its own record has further notes.", "HSE06": 1.9, "HISS": 2.27, "r²SCAN": 1.42}, {"member": "(+2/+1)", "note": "It lies on the hexagonal site of C and the quasi-cubic site of C. Its own record has further notes.", "HSE06": 2.21, "DD-r²SCAN": 2.4, "HISS": 2.63, "r²SCAN": 1.79}, {"member": "(+1/0)", "note": "It lies on the hexagonal site of C and the quasi-cubic site of C. Its own record has further notes.", "HSE06": 2.61, "DD-r²SCAN": 2.67, "HISS": 2.94, "r²SCAN": 2.13}, {"member": "(0/-1)", "note": "It lies on the hexagonal site of C and the quasi-cubic site of C. Its own record has further notes.", "HSE06": 2.8, "DD-r²SCAN": 2.98, "HISS": 3.21, "r²SCAN": 2.38}]}, {"quantity": "the mean of the two charges' relaxation energies, in eV", "methods_and_checks": ["DFT, in supercells of 120 to 224 sites, with the screened hybrid HSE06, r²SCAN with 1/ε∞ of exact exchange (DD-r²SCAN), the middle-range hybrid HISS and plain r²SCAN. Each has its own band edges and its own curves, along the line between the two charges' minima. A small v is a vacancy. These missed their lab check: 20 in HSE06, mostly in GaN, were too large by 0.17 eV on average (53% of their mean), as an offset and not a factor, though changes within a host were good to 28%."], "members": [{"member": "(+3/+2)", "note": "It lies on the quasi-cubic site of C and the quasi-cubic site of C. Its own record has further notes.", "HSE06": 0.41, "DD-r²SCAN": 0.52, "HISS": 0.54, "r²SCAN": 0.41}, {"member": "(+2/+1)", "note": "It lies on the hexagonal site of C and the quasi-cubic site of C. Its own record has further notes.", "HSE06": 0.35, "DD-r²SCAN": 0.41, "HISS": 0.45}, {"member": "(+1/0)", "note": "It lies on the hexagonal site of C and the quasi-cubic site of C. Its own record has further notes.", "HSE06": 0.51, "DD-r²SCAN": 0.61, "HISS": 0.65, "r²SCAN": 0.46}, {"member": "(0/-1)", "note": "It lies on the hexagonal site of C and the quasi-cubic site of C. Its own record has further notes.", "HSE06": 0.41, "DD-r²SCAN": 0.47, "HISS": 0.51, "r²SCAN": 0.38}]}, {"quantity": "the classical barrier to capturing an electron, in eV, where the level is in the gap and the curves give one under 2.5", "methods_and_checks": ["DFT, in supercells of 120 to 224 sites, with the screened hybrid HSE06, r²SCAN with 1/ε∞ of exact exchange (DD-r²SCAN), the middle-range hybrid HISS and plain r²SCAN. Each has its own band edges and its own curves, along the line between the two charges' minima. A small v is a vacancy. These missed their lab check: half of 16 in HSE06 were 0.12 to 2.3 eV where the measured activation energy is under 0.09, so a high one doesn't show that the real capture is slow."], "members": [{"member": "(+3/+2)", "note": "It lies on the quasi-cubic site of C and the quasi-cubic site of C. Its own record has further notes. HSE06's is not found, as the level stops moving. In HSE06 the carrier moves to other atoms on the way to the conduction band, and the curves follow it."}, {"member": "(+2/+1)", "note": "It lies on the hexagonal site of C and the quasi-cubic site of C. Its own record has further notes. HSE06's is not found, as the level stops moving."}, {"member": "(+1/0)", "note": "It lies on the hexagonal site of C and the quasi-cubic site of C. Its own record has further notes. HSE06's, DD-r²SCAN's, HISS's and r²SCAN's rest on an extended curve.", "HSE06": 0.0, "DD-r²SCAN": 0.02, "HISS": 0.0, "r²SCAN": 0.0}, {"member": "(0/-1)", "note": "It lies on the hexagonal site of C and the quasi-cubic site of C. Its own record has further notes.", "HSE06": 0.0, "DD-r²SCAN": 0.02, "HISS": 0.0, "r²SCAN": 0.01}], "agreement": {"margin": 0.03, "all methods": {"on_each_member's_sign": {"agree": 0, "disagree": 0}, "on_each_pair's_order": {"agree": 0, "disagree": 0}}, "DD-r²SCAN against HSE06": {"on_each_member's_sign": {"agree": 0, "disagree": 0}, "on_each_pair's_order": {"agree": 0, "disagree": 0}, "mean_difference": 0.02, "mean_absolute_difference_as_percent_of_the_mean_size": null, "mean_absolute_difference_in_changes_between_members_as_percent_of_their_mean_size": null}, "HISS against HSE06": {"on_each_member's_sign": {"agree": 0, "disagree": 0}, "on_each_pair's_order": {"agree": 0, "disagree": 0}, "mean_difference": 0.0, "mean_absolute_difference_as_percent_of_the_mean_size": null, "mean_absolute_difference_in_changes_between_members_as_percent_of_their_mean_size": null}, "r²SCAN against HSE06": {"on_each_member's_sign": {"agree": 0, "disagree": 0}, "on_each_pair's_order": {"agree": 0, "disagree": 0}, "mean_difference": 0.005, "mean_absolute_difference_as_percent_of_the_mean_size": null, "mean_absolute_difference_in_changes_between_members_as_percent_of_their_mean_size": null}}}, {"quantity": "the classical barrier to capturing a hole, in eV, where the level is in the gap and the curves give one under 2.5", "methods_and_checks": ["DFT, in supercells of 120 to 224 sites, with the screened hybrid HSE06, r²SCAN with 1/ε∞ of exact exchange (DD-r²SCAN), the middle-range hybrid HISS and plain r²SCAN. Each has its own band edges and its own curves, along the line between the two charges' minima. A small v is a vacancy. These missed their lab check: half of 16 in HSE06 were 0.12 to 2.3 eV where the measured activation energy is under 0.09, so a high one doesn't show that the real capture is slow."], "members": [{"member": "(+3/+2)", "note": "It lies on the quasi-cubic site of C and the quasi-cubic site of C. Its own record has further notes. DD-r²SCAN's and HISS's rest on an extended curve."}, {"member": "(+2/+1)", "note": "It lies on the hexagonal site of C and the quasi-cubic site of C. Its own record has further notes. HSE06's, DD-r²SCAN's, HISS's and r²SCAN's rest on an extended curve."}, {"member": "(+1/0)", "note": "It lies on the hexagonal site of C and the quasi-cubic site of C. Its own record has further notes. HSE06's is over 2.5."}, {"member": "(0/-1)", "note": "It lies on the hexagonal site of C and the quasi-cubic site of C. Its own record has further notes. HSE06's is over 2.5. r²SCAN's rests on an extended curve."}]}]}